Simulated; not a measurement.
{"formula": "Sr2CrSbO6", "space_group": "Fm-3m", "property": "orbital make-up of the electronic states", "method": {"name": "r²SCAN+U (U = 1 eV on Cr), with Löwdin's projections of the states", "program": "our DFT code", "known_error": "In our tests on eleven compounds of Cr to Ni, VASP's U, which acts on other orbitals than our DFT code's, gave the d states 1 to 9 points more of the valence edge, in one made the lowest empty state another band's, and moved the d states' centre up by up to 0.4 eV and the anion's p down by up to 0.6 in the five where those were compared, while another choice of orbitals often changes a share by 10 to 60% of itself."}, "notes": ["Our DFT code projects the states on free atoms' orbitals, made orthogonal by Löwdin's method, and our own script averages over energy, so counts and shares are approximate.", "A shell's centre is the mean energy of the middle 80% of its filled states, over all its element's atoms, and its marks are the means around their 10% and 90% points. Its count includes its share of the bonds, so a formally empty shell has one too.", "What a shell has below the lowest energy that is counted, as in the 2s bands of N, O and F, is left out, so its count can be short.", "Energies are from the valence-band top, and states are counted down to −12 eV, or −17 for Sb 5s. A shell may have gaps between its marks, so its centre is a mean and needn't be a level. Weight in a distant band can pull a mark far out, and the centre too.", "The U lowers the filled states of the shell that it acts on and raises the empty ones, so these figures depend on its size.", "The shares of the highest filled and the lowest empty state are means over any states that are degenerate with them. Those within 0.3 eV can differ, since a flatter band nearby can outweigh that state.", "The rest of the states lies in shells that aren't named, such as most elements' outer s, or in no orbital, as between the atoms. Most metals' empty p shells aren't projected on, so their neighbours' counts and shares take in part of that weight.", "The empty d shell of Sr is projected on for the shares, and not for the counts.", "The d shell of Sr is wide enough to take in part of the neighbours' states, so its weight in the filled states can be too high.", "These states are calculated without spin–orbit coupling, which would split Sb 5p.", "The remaining notes are on the crystal's structure and ground state.", "In our tests on oxides, the gap in r²SCAN with a U missed measured ones by 0.5 eV on average, and was about as often too wide as too narrow.", "r²SCAN+U can choose the wrong magnetic order, or give one to a crystal that really has none."], "caution": "The crystal's structure or ground state is in some doubt; see the notes after the results.", "structure": {"cell": {"a": 7.888}, "sites": [["Sr", "8c", 0.25, 0.25, 0.25], ["Cr", "4a", 0, 0, 0], ["Sb", "4b", 0.5, 0.5, 0.5], ["O", "24e", 0.2512, 0, 0]], "relaxed_in": "r²SCAN+U (U = 1 eV on Cr)", "starting_structure": "a calculated one from the Materials Project"}, "values": {"filled_shells": {"Cr 3d": {"electrons_per_atom": 4.1, "centre_eV": -2.47, "lower_mark_eV": -5.2, "upper_mark_eV": -0.3}, "Sb 5s": {"electrons_per_atom": 0.6, "centre_eV": -8.88, "lower_mark_eV": -9.3, "upper_mark_eV": -8.7}, "Sb 5p": {"electrons_per_atom": 1.0, "centre_eV": -5.71, "lower_mark_eV": -6.3, "upper_mark_eV": -3.7}, "O 2p": {"electrons_per_atom": 5.2, "centre_eV": -3.05, "lower_mark_eV": -6.0, "upper_mark_eV": -1.3}}, "shares_within_0.3_eV_of_the_valence_band_top_percent": {"Cr 3d": 52, "O 2p": 43, "Sr 4d": 2, "the rest": 2}, "shares_within_0.3_eV_of_the_conduction_band_bottom_percent": {"Cr 3d": 60, "Sb 5s": 16, "O 2p": 8, "the rest": 15}, "shares_of_the_highest_filled_state_percent": {"Cr 3d": 51, "O 2p": 45, "Sr 4d": 2, "the rest": 2}, "shares_of_the_lowest_empty_state_percent": {"Cr 3d": 62, "Sb 5s": 18, "O 2p": 5, "the rest": 15}}, "ground_state": {"method": "r²SCAN+U", "program": "our DFT code", "energy_above_hull_meV_per_atom": 8, "magnetic_order": "antiferromagnetic"}, "notes_on_the_results": {"notes": ["The remaining notes are on the crystal's structure and ground state.", "The crystal lies 8 meV per atom above another structure of this formula, one from the Materials Project in space group C2/m.", "In rougher runs, whose k-points may differ, another magnetic order lies only 1.3 meV per Cr above the one that is given, and has a gap in r²SCAN+U that is about 0.3 eV wider."]}, "run_times": {"this_property": ["Our DFT code, r²SCAN+U single point with density of states, 2 runs (20 atoms, 100 k-points, 700-point k-mesh for the density of states, spin-polarised): 42 to 47 s each on 16 vCPUs (AMD EPYC).", "Of these, the runs added for the analysis of the shells (methods run: r²SCAN+U) used 11 vCPU-minutes.", "Of these, the runs added for the analysis of the band edges (methods run: r²SCAN+U) used 13 vCPU-minutes.", "A calculation may also rest on runs that weren't added for it."]}}